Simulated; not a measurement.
{"formula": "Rb2TaOF5", "space_group": "I4mm", "property": "band gap", "method": {"name": "HSE06, without phonons or spin–orbit coupling, but for the values that name the coupling", "program": "dft"}, "notes": ["The change that spin–orbit coupling makes to the gap is from HSE06 made self-consistent with it."], "values": {"band_gap_eV": 7.13, "gap_type": "direct", "valence_top_at": "Γ", "conduction_bottom_at": "Γ", "least_direct_gap_eV": 7.13, "band_gap_with_spin_orbit_eV": 7.08, "least_direct_gap_with_spin_orbit_eV": 7.08}, "structure": {"cell": {"a": 5.955, "c": 9.589}, "sites": [["Rb", "4b", 0, 0.5, 0], ["Ta", "2a", 0, 0, 0.251], ["O", "2a", 0, 0, 0.4364], ["F", "2a", 0, 0, 0.033], ["F", "8c", 0.2291, 0.2291, 0.2272]], "relaxed_in": "r²SCAN", "starting_structure": "a calculated one from the Alexandria database"}, "ground_state": {"method": "r²SCAN", "program": "dft", "energy_above_hull_meV_per_atom": 46, "band_gap_eV": 5.83, "band_gap_with_spin_orbit_eV": 5.75, "magnetic_order": "none"}, "notes_on_the_results": {"on_the_method": {"known_error": "In our tests on 35 oxides of early transition metals to which it gave over 4 eV, HSE06's gap was always wider than the measured one, mostly an edge of absorption, by 1.0 eV on average."}}, "run_times": {"this_property": ["HSE06 single point with band energies, 2 runs (9 atoms): 14 s (3×3×3 k-mesh, bands at 1 k-point) and 17 s (32 k-points, bands at 3 k-points) on 16 vCPUs (Intel Xeon).", "HSE06+SOC single point with band energies (9 atoms, 3×3×3 k-mesh, bands at 1 k-point): 68 s on 16 vCPUs (Intel Xeon).", "Together these used 26 vCPU-minutes."]}}